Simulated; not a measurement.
{"formula": "Cs4HSeBr", "space_group": "I4mm", "property": "refractive index and optical absorption", "method": {"name": "r²SCAN+rVV10 by independent particles, moved to HSE06's gap, without excitons, local fields, phonons or spin–orbit coupling", "program": "dft", "known_error": "In our tests on 54 crystals with direct gaps over 1.2 eV, it missed the refractive index measured below the gap by 3% on average, while Abbe numbers were about a quarter too high, and absorption near the edge was often only half the measured."}, "notes": ["The onsets share the error of HSE06's gap. In our tests on 150 semiconductors to which it gave 1 to 4 eV, HSE06 missed the measured gap by 0.3 eV on average, and was up to about 1 eV too narrow in ionic ones.", "The remaining notes are on the crystal's structure and ground state.", "The gap in r²SCAN+rVV10 is typically 20 to 30% too narrow, by our tests."], "values": {"refractive_index_at_long_wavelengths": 1.83, "electronic_permittivity": 3.34, "refractive_index_at_589_nm": 1.9, "birefringence_at_long_wavelengths": 0.004, "birefringence_at_589_nm": 0.009, "abbe_number": 13, "onset_of_direct_absorption_at_1_per_μm_eV": 3.03, "onset_above_band_gap_eV": 0.11, "onset_of_direct_absorption_at_10_per_μm_eV": 3.93, "direct_absorption_at_589_nm_per_μm": 0, "efficiency_of_an_ideal_solar_cell_0.5_μm_thick_by_direct_absorption_percent": 3.9}, "structure": {"cell": {"a": 5.455, "c": 18.998}, "sites": [["Cs", "2a", 0, 0, 0], ["Cs", "2a", 0, 0, 0.3551], ["Cs", "4b", 0, 0.5, 0.1629], ["H", "2a", 0, 0, 0.201], ["Se", "2a", 0, 0, 0.539], ["Br", "2a", 0, 0, 0.8096]], "relaxed_in": "r²SCAN+rVV10", "starting_structure": "a calculated one from the Alexandria database"}, "ground_state": {"method": "r²SCAN+rVV10", "program": "dft", "energy_above_hull_meV_per_atom": 41, "magnetic_order": "none"}, "notes_on_the_results": {"notes": ["Every transition is moved up by 0.53 eV, which makes the least direct gap 2.99 eV, as in HSE06. The band gap in HSE06 is 2.92 eV, and without phonons nothing is absorbed between the two.", "The transition across r²SCAN+rVV10's least direct gap, at Γ, is allowed: its Kane energy 2|p|²/m is 1.42 eV, as a mean over polarisations (2.1 across c and 0.00 along c). That is summed over the 2 transitions within about 0.03 eV of the lowest.", "Some polarisation reaches 1 per μm at 3.01 eV, and at 3.34 eV all of them do, a spread of 0.32 eV. By axis, it is first reached at 3.01 eV across c and 3.34 eV along c.", "Up to 10 eV, the mean ε₂, smoothed by 0.1 eV, has peaks of 3.2 at 4.8 eV, 2.7 at 6.3 eV and 3.1 at 7.4 eV.", "Sunlight (AM1.5G) offers 2.3 mA/cm² above the band gap of 2.92 eV, of which a film 500 nm thick on a mirror, with no reflection at its front, absorbs 1.6 by direct transitions. With only the radiative loss of a perfect absorber with that gap, a film's efficiency would be 3.9%."]}, "run_times": {"this_property": ["HSE06 single point with band energies (7 atoms, 75 k-points, bands at 4 k-points): 28 s on 16 vCPUs (Intel Xeon).", "r²SCAN+rVV10 single point with independent-particle optics (7 atoms, 75 k-points, 78 bands, k·p interpolation between the k-points): 39 s on 4 vCPUs (Intel Xeon).", "r²SCAN+rVV10 single point with independent-particle optics (7 atoms, 75 k-points, 1 k-point for the optics, 16 empty bands): 31 s on 4 vCPUs (Intel Xeon).", "Together these used 12 vCPU-minutes."]}}